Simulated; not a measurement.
{"formula": "FeTiSbO6", "space_group": "P4_2nm", "property": "band gap", "method": {"name": "HSE06, without phonons or spin–orbit coupling, but for the values that name the coupling", "program": "dft", "known_error": "In our tests on 44 magnetic insulators of 3d metals, HSE06 missed the measured gap, mostly an edge of absorption, by 0.7 eV on average, and was usually too wide."}, "notes": ["Whether the gap is direct is judged in the zone of the magnetic cell, which is twice as large as the crystal's primitive cell and folds its bands.", "Excitations within a partly filled d shell can absorb light far below this gap.", "That is with the moments along c, and is only an estimate, since a magnet's band edges may be other states in the two methods.", "The remaining notes are on the crystal's structure and ground state.", "r²SCAN+U can choose the wrong magnetic order, or give one to a crystal that really has none."], "values": {"band_gap_eV": 3.15, "gap_type": "direct", "least_direct_gap_eV": 3.15, "band_gap_with_spin_orbit_eV": 3.15, "sizes_of_the_largest_moments_within_atomic_spheres_μB": {"Fe": 4.08}}, "structure": {"cell": {"a": 4.633, "c": 9.134}, "sites": [["Fe", "2a", 0, 0, 0], ["Ti", "2a", 0, 0, 0.3304], ["Sb", "2a", 0, 0, 0.6666], ["O", "4c", 0.1919, 0.1919, 0.4989], ["O", "4c", 0.1963, 0.1963, 0.171], ["O", "4c", 0.1983, 0.1983, 0.8299]], "relaxed_in": "r²SCAN+U (U = 2.5 eV on Fe and 1.4 eV on Ti)", "starting_structure": "a calculated one from the Materials Project"}, "ground_state": {"method": "r²SCAN+U", "program": "dft", "energy_above_hull_meV_per_atom": 6, "band_gap_eV": 2.16, "band_gap_with_spin_orbit_eV": 2.16, "magnetic_order": "antiferromagnetic"}, "notes_on_the_results": {"notes": ["Spin–orbit coupling doesn't change the gap in r²SCAN+U on this structure, and so is taken not to change HSE06's."]}, "run_times": {"this_property": ["HSE06 single point with band energies (36 atoms, 45 k-points, bands at 7 k-points, spin-polarised): 2.9 min on 32 vCPUs (AMD EPYC)."]}}